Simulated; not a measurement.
{"defect": "a vacancy of O", "place": "3.3 Å into the amorphous HfO₂ from interface 1, amorphous In₃GaZn₂O₈ under amorphous HfO₂", "stack": "amorphous HfO₂ on amorphous In₃GaZn₂O₈", "series": ["the vacancy at site 97 in a stack of amorphous HfO₂ on amorphous InGa₃Zn₂O₈, and in stacks made from the same glass, by the channel's share of In among In and Ga"], "model": "The clean cell has 260 atoms and is 11.0 × 11.0 Å in the plane. It repeats 14 Å of amorphous In₃GaZn₂O₈ and 12 Å of amorphous HfO₂, with no vacuum. The periodic stack has 14 Å of amorphous In₃GaZn₂O₈ and 12 Å of amorphous HfO₂, with two abrupt interfaces and no hydrogen. Both glasses were melted and quenched together, with walls to keep their cations from mixing, on the learned potential NEP89, and then annealed on the learned potential PET-MAD, while a restraint kept the layers from polarising along the normal. This one was chosen from 8 that r²SCAN relaxed, by their energies, gaps, built-in fields and odd coordinations. It was quenched as InGaZnO₄, and In then replaced half of the Ga, evenly in depth and on the sites with more neighbours. r²SCAN aged it by keeping whichever of 812 local disturbances lowered it, and relaxed its atoms and its period at a fixed area. The glass rearranged on that replacement, with atoms moving by up to 2.3 Å, so a site may have other neighbours than in the InGaZnO₄ stack. The disorder of so small a cell leaves a built-in field of about 0.4 V/nm in the amorphous In₃GaZn₂O₈, in r²SCAN. It is one model of many possible local structures.", "method": "Plane-wave PAW DFT in our DFT code, with waves that fade out about a cutoff of 510 eV and end at 561, the one k-point (¼, ¼, ¼) and 0.01 eV of Gaussian smearing. The meta-GGA r²SCAN and the screened hybrid HSE06 each relaxed all the atoms, at a fixed lattice. The learned potential PET-MAD, which knows no charge, relaxed 40 starts near this site and proposed 10 forms. Rough neutral single points, and then the relaxed states' orbitals, suggested which charges could be stable with the Fermi level between about -0.4 and 3.9 eV on HSE06's scale below. No charge past ±4 was tried, nor past ±2 in a cell that differs from the clean one only by an O atom or an added H. r²SCAN relaxed the likeliest forms, and some that were built by rule, with the charge +2, +1 or 0. In each charge that it held, it also relaxed any new form among the lowest two that another learned potential found from those forms and 32 or more distortions. That search had two rounds, whose starts and forms are counted together, repeats included. The second had more and other distortions, and handed up to twice as many forms to r²SCAN. HSE06 relaxed the lowest of them and further starts, with the charge +2 or 0. Each charge's lowest state was then solved again, in every functional, with a free spin and a search for lower electronic states. A charge counts only if it stays at the defect. Its periodic images are removed by this study's own solution of Komsa and Pasquarello's model, with a Gaussian charge and a fitted dipole between layers of calculated permittivity, lined up at the far atoms. As a check, HSE06 relaxed each state again in a cell of twice the area, without that search. A layer's band edges are calculated apart, in the same functional on a k-mesh, and lined up by the potential at its inner atoms. They are the bulk material's, and lack a thin layer's confinement, though a monolayer's are those of the lone sheet. A crystal's have r²SCAN's shift from spin–orbit coupling, which nothing else has, and a glass's lie in the tails of its bands. No energy has vibrations or temperature.", "known_errors": "Against 10 measured levels of dangling bonds at Si and SiC under SiO₂, HSE06 was 0.58 eV off on average (28% of the gap). That failed our check, as it did no better between like cases than predicting no change. On Si its +1/0 levels were on average 0.31 eV too low (28%), and its 0/−1 levels 0.13 eV too high (12%). On SiC those of a C adatom over a second-layer C, which may not be the measured centre, were 2.01 eV too high (62%). Against 46 measured levels of main-group defects in bulk crystals, placed in the middle of such stacks' channels, HSE06 gave a value for 43, and was 0.13 eV off on average (7% of the gap). That missed our marks, but beat predicting no change between like cases. Against 24 measured levels of transition metals placed likewise, HSE06 was 0.18 eV off on average (13% of the gap). That passed our check. Against 9 measured levels in insulators, which are less surely assigned, HSE06 gave a value for 7, and was 0.54 eV off on average (8% of the insulator's calculated gap), mostly too low. That missed our marks, but beat predicting no change between like cases. Against 36 measured valence offsets at insulators, HSE06 was 0.73 eV off on average (36% of their size), mostly too low. That missed our marks, but beat predicting no change between like cases. HSE06's isotropic hyperfine couplings were a median of 22% from 9 measured ones. That missed our marks, but beat predicting no change between like cases. A 4×4 k-mesh moved r²SCAN's formation energies of seven defects by up to 0.03 eV (about 1%) in a stack on Si that is 12 Å wide, and a Si vacancy's by 0.18 eV (about 5%) in one of 11 Å. The search for forms had one round unless the method says two, and it can miss a lower one, above all in a glass. After one round, a harder search put some charge over 0.1 eV lower in r²SCAN in 18 of 70 random defects, by 0.55 eV on average (19% of those formation energies) and up to 1.3. After two, a third round did so in 8 of 50 others, by 0.47 eV on average (23% of those formation energies) and up to 1.0. A state with fewer than two unpaired electrons had our DFT code's light search for lower electronic states, and its standard one lowered none of 180 such states. In 139 defects, VASP's r²SCAN levels on the same structures differed by 0.02 eV on average (0.8% of the first layer's HSE06 gap).", "notes": ["In r²SCAN charge +2 lies 0.75 eV lower, by its relaxation alone, once the defect has moved to a site nearby, which isn't counted here.", "In HSE06 these atoms have left their sites in the clean stack, by up to 1.8 Å: in charge +2, Hf163. The energies and levels of such a charge include that rearrangement.", "In HSE06's charge +2 the atoms that have moved or rebonded reach nearly or right across the cell, so that form may need its own periodic images. ", "No vacancy was annealed. An ionic glass can close up around an ionised one, so charge +2 may reach lower forms, which would raise its levels. In two bulk cells of amorphous IGZO, anneals gained 0.5 to 0.9 eV, though much of that may have been the glass's own ageing.", "None of the other charges that were tried gave HSE06 a deep level in that range. This cell can't show a shallow level.", "The defect may have further levels in its own layer's wider gap, since a charge whose orbital lies in the bands of amorphous In₃GaZn₂O₈ can't be kept on it here."], "conventions": "Edges, levels and orbitals count from each functional's own valence edge of amorphous In₃GaZn₂O₈, where that layer comes nearest to the defect. A formation energy has the Fermi level there, and exchanges atoms with O₂ molecules. Atoms keep their numbers in the clean stack. The near atoms' places count from the defect's centre, with z across the layers. Each is at its periodic image nearest that, so a bond may cross the cell's edge. An IAO charge is an atom's charge in our DFT code's intrinsic atomic orbitals.", "the_site_in_the_clean_stack_in_HSE06": {"atoms": [{"atom": "O97", "bonds_angstrom": ["Hf 2.066", "Hf 2.176", "Hf 2.228", "Hf 2.356"], "bond_angles_degrees": [89.7, 100.4, 104.5, 106.6, 107.6, 143.5], "iao_charge": -0.77}], "distances_between_its_neighbours_angstrom": [3.11, 3.35, 3.4, 3.63, 3.7, 4.08]}, "band_edges_eV": {"HSE06": {"amorphous In₃GaZn₂O₈": {"valence": 0.0, "conduction": 2.26}, "amorphous HfO₂": {"valence": -0.45, "conduction": 5.11}}, "HISS": {"amorphous In₃GaZn₂O₈": {"valence": 0.0, "conduction": 3.19}, "amorphous HfO₂": {"valence": -0.49, "conduction": 5.87}}, "TASK": {"amorphous In₃GaZn₂O₈": {"valence": 0.0, "conduction": 2.07}, "amorphous HfO₂": {"valence": -0.62, "conduction": 4.69}}, "r²SCAN": {"amorphous In₃GaZn₂O₈": {"valence": 0.0, "conduction": 1.18}, "amorphous HfO₂": {"valence": -0.54, "conduction": 3.9}}}, "lowest held charges as the Fermi level rises through the gap of amorphous In₃GaZn₂O₈": {"HSE06": ["+2"], "HISS": ["+2"], "TASK": ["+2"], "r²SCAN": ["+2"]}, "charge_states": [{"charge": "+2", "formation_energy_eV": {"HSE06": -1.25, "HISS": -2.12, "r²SCAN": 0.91}, "in_HSE06": {"net_spin_moment_mu_B": 0, "atoms": [{"atom": "Hf172", "bonds_angstrom": {"O232": 1.958, "O187": 2.002, "O89": 2.021, "O242": 2.073, "O243": 2.171}, "iao_charge": 1.6, "iao_charge_in_the_clean_stack": 1.57}, {"atom": "Hf163", "bonds_angstrom": {"O202": 1.944, "O92": 2.008, "O88": 2.017, "O252": 2.049, "O194": 2.092, "O221": 2.389}, "iao_charge": 1.47, "iao_charge_in_the_clean_stack": 1.49}, {"atom": "Hf178", "bonds_angstrom": {"O88": 1.968, "O137": 2.047, "O242": 2.078, "O113": 2.101, "O193": 2.196, "O252": 2.346, "O117": 2.629}, "iao_charge": 1.5, "iao_charge_in_the_clean_stack": 1.48}, {"atom": "Hf179", "bonds_angstrom": {"O190": 2.028, "O127": 2.093, "O128": 2.101, "O187": 2.176, "O129": 2.193, "O193": 2.288, "O140": 2.412}, "iao_charge": 1.55, "iao_charge_in_the_clean_stack": 1.58}, {"atom": "Ga20", "bonds_angstrom": {"O218": 1.873, "O197": 1.916, "O83": 1.933, "O112": 1.958, "O227": 1.99}, "iao_charge": 1.04, "iao_charge_in_the_clean_stack": 1.03}, {"atom": "O82", "bonds_angstrom": {"Zn58": 1.996, "Zn60": 2.025, "In21": 2.095, "In15": 2.176}, "bond_angles_degrees": [94.4, 95.6, 96.3, 98.6, 139.1, 143.6], "iao_charge": -1.06, "iao_charge_in_the_clean_stack": -0.92}, {"atom": "Zn42", "bonds_angstrom": {"O235": 1.917, "O260": 1.997, "O249": 2.005, "O112": 2.092}, "bond_angles_degrees": [90.8, 98.8, 115.2, 115.4, 115.8, 122.2], "iao_charge": 1.52, "iao_charge_in_the_clean_stack": 1.53}, {"atom": "O218", "bonds_angstrom": {"Ga20": 1.873, "In15": 2.038, "In9": 2.34}, "bond_angles_degrees": [101.6, 123.6, 126.9], "iao_charge": -0.84, "iao_charge_in_the_clean_stack": -0.91}], "distances_across_the_defect_angstrom": {"Hf163–Hf178": 3.19, "Hf172–Hf179": 3.66, "Hf172–Hf178": 3.82, "Hf178–Hf179": 3.96, "Hf172–Hf163": 4.76, "Hf163–Hf179": 5.22}, "new_bonds_angstrom": {"Zn60–O82": 2.02, "O92–Hf163": 2.01, "Hf163–O221": 2.39, "Hf172–O242": 2.07}, "broken_bonds_angstrom": {"Ga20–O82": 3.26, "Zn42–O218": 2.95, "Zn60–O242": 3.76, "O127–Hf163": 3.84, "Hf163–O223": 3.63, "Hf163–O232": 3.72, "Hf172–O201": 3.09}, "largest_move_of_a_host_atom_angstrom": {"within 5 Å": 1.75, "beyond": 1.03}, "included_correction_for_periodic_images_eV": 0.12, "near_atoms_angstrom": {"O242": [0.1, -0.92, -1.16], "Hf172": [1.67, -0.94, 0.19], "O187": [1.72, 0.9, 0.98], "Hf178": [-1.88, -0.28, -1.06], "O193": [-1.05, 1.74, -1.23], "O88": [-2.37, 0.54, 0.66], "Hf179": [0.62, 2.57, 0.1], "O232": [0.78, -2.06, 1.52], "O127": [-0.47, 2.1, 1.83], "O252": [-1.92, -2.1, 0.43], "O128": [1.39, 1.85, -1.71], "Hf144": [-0.1, 1.34, -3.11], "O89": [2.6, -1.76, -1.41], "Hf163": [-2.75, -0.98, 1.93], "O223": [0.37, -0.06, 3.54], "O113": [-1.8, 0.23, -3.09], "Hf165": [1.29, 1.61, 3.0], "O194": [-1.46, -2.25, 2.99], "O243": [3.23, -2.19, 1.03], "O137": [-3.6, -1.38, -1.26], "O202": [-2.42, 0.34, 3.32], "O190": [-0.31, 4.32, -0.33], "O117": [-4.01, 1.24, -1.24], "O140": [1.44, 3.65, 2.1], "O129": [2.41, 3.76, -0.3], "O221": [-4.72, 0.34, 1.61], "Zn60": [-1.16, -3.81, -3.21], "O92": [-4.26, -1.6, 3.1], "In15": [1.02, 4.23, -4.61], "In21": [-2.09, 4.6, -4.53], "Zn58": [0.59, -3.81, -5.64], "O82": [-0.41, -5.14, -4.54], "O227": [-1.91, 3.56, -6.31], "O249": [2.45, 1.68, -7.33], "O218": [0.87, 4.45, -6.63], "O112": [-0.65, 2.84, -8.33], "Ga20": [-0.76, 4.62, -7.54], "Zn42": [1.36, 2.5, -8.8], "O197": [-2.14, -5.09, -7.86], "In9": [2.32, -5.34, -8.02], "O235": [0.86, 1.3, -10.21], "O83": [0.25, -5.4, -8.87], "O260": [2.6, 3.98, -9.31]}}}], "to_add_to_HSE06's_formation_energies_eV": {"with O from amorphous HfO₂ that is in equilibrium with the element Hf": -5.2}, "charges_tried_and_not_held": {"HSE06": {"0": "an electron lay in the stack's own empty states, wholly or in part"}, "r²SCAN": {"+1": "an electron lay in the stack's own empty states, wholly or in part", "0": "an electron lay in the stack's own empty states, wholly or in part"}}, "agreement_of_the_functionals": {"formation_energies_of_one_sign": "0 of 1"}, "run_times": ["r²SCAN relaxation in our DFT code, 12 runs (259 to 260 atoms): 135 to 793 s each on 16 vCPUs (AMD EPYC, Intel Xeon).", "search of the defect's forms with the learned potential PET-MAD, 2 runs (259 atoms): 235 to 667 s each on 16 vCPUs (AMD EPYC).", "r²SCAN single point with a search for lower states in our DFT code, 3 runs (259 to 260 atoms): 209 to 327 s each on 32 vCPUs (AMD EPYC).", "r²SCAN rough single points on the proposed forms in our DFT code, 2 runs (259 atoms): 81 to 315 s each on 16 vCPUs (AMD EPYC, Intel Xeon).", "relaxations with a learned potential, and not DFT, 2 runs (259 atoms): 6 to 16 s each on one shared H100.", "HSE06 relaxation in our DFT code, 3 runs (259 to 519 atoms): 35 to 76 s each on one H200.", "HSE06 single point with a search for lower states in our DFT code (260 atoms): 1,199 s on 32 vCPUs (AMD EPYC).", "HSE06 relaxation in our DFT code, 2 runs (259 to 520 atoms): 24 to 41 s each on one H100.", "HSE06 single point with a search for lower states in our DFT code (259 atoms): 68 s on one H200.", "HISS single point with a search for lower states in our DFT code (259 atoms): 84 s on one H200.", "HISS single point with a search for lower states in our DFT code (260 atoms): 1,479 s on 32 vCPUs (AMD EPYC).", "TASK single point with a search for lower states in our DFT code, 2 runs (259 to 260 atoms): 177 to 338 s each on 32 vCPUs (AMD EPYC)."]}